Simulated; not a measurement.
{"formula": "PdAgAu4", "space_group": "C2/m", "property": "optical response and colour of a metal", "method": {"name": "r²SCAN", "program": "dft", "known_error": "In our tests on 21 metals, its reflectance near 633 nm missed the measured one by 4 percentage points in the median, but by 19 to 28 in copper, TiN and AuAl₂, and in an earlier test by 38 in VN."}, "notes": ["The spectrum is that of independent particles, without local fields or spin–orbit coupling. The free electrons' damping isn't calculated, but taken as 0.1 eV. The transitions between bands are smeared by 0.1 eV, and their lifetimes, which would smooth peaks and dips, are left out.", "A reflectance is a flat surface's at normal incidence, and the colour is that of its mirror reflection in daylight. They and ε are means over polarisations. The film is free-standing and has that mean ε, and the sunlight is AM1.5G. The sphere is far smaller than the wavelength, and a value for a range is a mean over photon energy.", "r²SCAN puts the filled d bands of Au too high, so any transitions from them begin too low, in a true metal by some tenths of an eV.", "The lowest plasmon is taken as the first energy at which ε₁ rises through zero with an ε₂ under 2, or under 5 if that zero is sharp."], "values": {"unscreened_plasma_energy_of_free_electrons_eV": 7.37, "least_unscreened_plasma_energy_over_polarisations_eV": 6.82, "polarisation_of_plasmon_and_onset": "in the direction in which the crystal conducts best", "lowest_plasmon_eV": null, "interband_onset_eV": null, "reflectance_percent": {"450 nm": 53, "550 nm": 61, "633 nm": 65, "650 nm": 66}, "permittivity_at_633_nm": {"ε1": -9.5, "ε2": 12}, "interband_ε2": {"0.5 eV": 55, "0.75 eV": 25, "1 eV": 11, "1.25 eV": 9.2, "1.5 eV": 10, "2 eV": 11, "3 eV": 7.6, "5 eV": 4.8}, "plasmonic_quality_−ε1/ε2_at_633_nm": 0.77, "colour_CIELAB": {"L*": 83, "a*": 0, "b*": 7, "C*": 7}, "sunlight_absorbed_by_an_opaque_piece_percent": 28, "daylight_through_a_10_nm_film_percent": 35, "width_of_hyperbolic_range_eV": 0.0, "absorption_of_a_small_sphere_in_water_um2_per_um3": {"400 to 700 nm": 26, "700 to 1350 nm": 4.3}, "mean_interband_ε2_from_800_to_2500_nm": 18}, "structure": {"cell": {"a": 7.613, "b": 4.83, "c": 5.651, "beta": 98.1}, "sites": [["Pd", "2a", 0, 0, 0], ["Ag", "2c", 0, 0, 0.5], ["Au", "4i", 0.3325, 0, 0.3285], ["Au", "4i", 0.3329, 0, 0.8322]], "relaxed_in": "r²SCAN", "starting_structure": "a calculated one from the Alexandria database"}, "ground_state": {"method": "r²SCAN", "program": "dft", "energy_above_hull_meV_per_atom": 25, "magnetic_order": "none"}, "notes_on_the_results": {"notes": ["The free electrons' plasma energy is 7.37 eV (7.8 at 10° from c, 7.5 along b and 6.8 at 18° from a). The plasmon is given for light polarised in the direction in which the crystal conducts best. That polarisation's ε₁ first rises through zero at 5.52 eV, but with an ε₂ of 4.3 that is too damped to count as a plasmon. With such a loss a zero counts only if its width is under a fifth of its energy, and this one's width is more than that energy. That polarisation has no plasmon up to 24 eV.", "Up to 8 eV, the mean ε₂ of the transitions between bands has a local peak of 12 at 1.8 eV. For light polarised in the direction in which the crystal conducts best, the ε₂ of the transitions between bands is already over 1 at 0.3 eV, the lowest energy that is looked at, so no onset is given.", "At 633 nm, depending on the polarisation, the reflectance runs from 61 to 70%, a contrast of 9 points.", "The absorption of a small sphere of it in water has no strong, clear peak between 0.5 and 5 eV, but rises to 76 μm² per μm³ by 5 eV. The sphere's plasmon needs ε₁ near −3.5 and a small ε₂.", "From 5.13 eV to 5.78 eV, ε₁ is negative for one polarisation and positive for another. But to count as hyperbolic it has to be larger in size than ε₂ in both, and no such range is 0.05 eV wide. Within that stretch it comes nearest at 5.37 eV, where ε is −0.23 + 4.4i at 41° from a and 0.22 + 4.1i at 49° from c."]}, "run_times": {"this_property": ["r²SCAN single point with independent-particle optics (6 atoms, 576 k-points, 288-point k-mesh for the optics, 94 bands, k·p interpolation between the k-points): 4.1 min on 4 vCPUs (Intel Xeon)."]}}